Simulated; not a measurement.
{"formula": "TlNiP3O9", "space_group": "R3", "property": "magnetic ordering temperature, exchange couplings and magnons", "method": {"name": "r²SCAN+U (U = 2.4 eV on Ni) fit to collinear orders' energies, with a classical Monte Carlo", "program": "The DFT code and UppASD 6.0.2", "known_error": "On oxides and fluorides with a U it was mostly too low, and came within a quarter of the measured ordering temperature for 7 of 9 in our first test but only 1 of 11 in a second, where it gave 0.1 to 2 times the measured one, and it was far too high for a ferromagnetic iodide."}, "notes": ["These values belong to the calculated collinear order, which may well not be the real one, and another order would have others.", "The couplings are from the energies of collinear orders, with the relaxed crystal held. 6 runs were made, in cells of up to 28 atoms. The k-meshes have 24 to 27 points.", "The model leaves out anisotropy, which can hold a collinear order against a small gain.", "The Curie–Weiss temperature is much rougher than an ordering temperature, and can have the wrong sign where couplings compete.", "A coupling's neighbours are the number of such pairs that an atom of its first site has, on average.", "With the same couplings, quantum spins S would have mean-field and Curie–Weiss temperatures (S + 1)/S times as large as these classical ones.", "With a U the couplings and magnons may still be too strong. Classical spins order too low, which can hide that in the temperature.", "The values leave out spin–orbit coupling.", "The remaining notes are on the crystal's structure and ground state.", "In our tests on oxides of divalent Mn or Ni, the gap in r²SCAN with a U was mostly too narrow, by up to 1.8 eV.", "r²SCAN+U can choose the wrong magnetic order, or give one to a crystal that really has none."], "caution": "Some of these results are doubtful; see the notes after them.", "values": {"curie_temperature_K": null, "mean_field_temperature_K": null, "curie_weiss_temperature_K": -0.38, "model_keeps_the_order": false, "magnon_bandwidth_meV": null, "mean_spins_with_what_they_induce_μB": {"Ni": 2.0}, "chief_couplings": [{"pair": "Ni–Ni", "distance_Å": 6.34, "neighbours": 6, "J_meV": 0.0}, {"pair": "Ni–Ni", "distance_Å": 7.15, "neighbours": 2, "J_meV": 0.0}, {"pair": "Ni–Ni", "distance_Å": 7.57, "neighbours": 6, "J_meV": -0.02}]}, "structure": {"cell": {"a": 10.182, "c": 7.149}, "sites": [["Tl", "3a", 0, 0, 0], ["Ni", "3a", 0, 0, 0.4908], ["P", "9b", 0.1016, 0.7603, 0.3477], ["O", "9b", 0.0434, 0.6891, 0.5516], ["O", "9b", 0.081, 0.8937, 0.3195], ["O", "9b", 0.1898, 0.0791, 0.6564]], "relaxed_in": "r²SCAN+U (U = 2.4 eV on Ni)", "starting_structure": "a calculated one from the Open Quantum Materials Database"}, "ground_state": {"method": "r²SCAN+U", "program": "dft", "energy_above_hull_meV_per_atom": 0, "magnetic_order": "ferromagnetic", "kind_of_order_is_decided_in_this_method": false}, "notes_on_the_results": {"notes": ["They are fitted to E = −Σ J e·e over pairs of unit vectors, so a positive J favours parallel spins. There are 3 couplings, out to 7.6 Å, which take in those of longer bonds. They have as many terms as there are energies, so nothing tests the fit. One of the orders lies 0.07 meV per spin below the calculated order.", "All of one atom's couplings add up to: Ni −0.10 meV.", "Cooled in UppASD, the model ends in a spiral or canted state, 0.10 meV per spin below this order. In that state the Ni–Ni pairs at 7.15 Å that are parallel in this order have a mean cosine of 0.00, and the Ni–Ni pairs at 7.57 Å that are parallel in this order have a mean cosine of −1.00.", "In a classical Monte Carlo (UppASD) the cooled state orders at 0.27 K, against 0.37 K in mean field. Since that state isn't the collinear order that was calculated, neither of its temperatures is given as a value.", "The remaining notes are on the crystal's structure and ground state.", "The magnetic order is undecided, since the lowest states are too close to rank with confidence."]}, "run_times": {"this_property": ["r²SCAN+U single point, 4 runs (28 atoms, 24 k-points, spin-polarised): 22 to 25 s each on 16 vCPUs (Intel Xeon), summing to 96 s.", "r²SCAN+U single point, 2 runs (28 atoms, 3×3×3 k-mesh, spin-polarised): 32 to 37 s each on 4 vCPUs (Intel Xeon).", "UppASD, classical Heisenberg Monte Carlo temperature scan with the model's ground state (1 spin and 7 couplings per cell, supercells of some thousands of spins): 19 s on 16 vCPUs (AMD EPYC).", "Together these used 35 vCPU-minutes."]}}